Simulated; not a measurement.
{"formula": "Sr2SnSi", "space_group": "Amm2", "property": "plasma frequency and Fermi velocity", "method": {"name": "r²SCAN", "program": "The DFT code and BoltzTraP2 26.3.1", "known_error": "In our tests on 28 metals, its plasma frequencies missed the measured ones by 13% in the median and were mostly too high, most of all in the magnets Fe and FeSn, at 1.7 and 2.6 times the measured."}, "notes": ["BoltzTraP2 interpolated the bands from 288 irreducible k-points. The sums over the Fermi surface are at 300 K, without spin–orbit coupling. The plasma frequency is Drude's, unscreened. All electrons are taken to have one mean free path λ, which isn't calculated. Correlations that make electrons heavier are left out."], "structure": {"cell": {"a": 4.305, "b": 4.979, "c": 11.707}, "sites": [["Sr", "2a", 0, 0, 0], ["Sr", "2b", 0.5, 0, 0.2753], ["Sn", "2a", 0, 0, 0.705], ["Si", "2b", 0.5, 0, 0.5605]], "relaxed_in": "r²SCAN", "starting_structure": "a calculated one from the Open Quantum Materials Database"}, "values": {"plasma_frequency_eV": 2.37, "rms_fermi_velocity_1e5_m_per_s": 4.66, "resistivity_times_mean_free_path_1e-16_ohm_m2": 43.0, "lowest_plasma_frequency_eV": 1.57, "highest_plasma_frequency_eV": 2.93, "resistivity_times_mean_free_path_along_best_axis_1e-16_ohm_m2": 29.4, "resistivity_times_mean_free_path_along_worst_axis_1e-16_ohm_m2": 80.5}, "ground_state": {"method": "r²SCAN", "program": "dft", "energy_above_hull_meV_per_atom": 41, "magnetic_order": "none"}, "notes_on_the_results": {"notes": ["The plasma frequency is 2.93 eV along a, 2.42 along b and 1.57 along c, with a root mean square of 2.37. On their own k-mesh, these sums have 0.31 states per eV and atom at the Fermi level.", "The resistivity times λ is 29.4 × 10⁻¹⁶ Ω m² along a, 42.9 along b and 80.5 along c, with a harmonic mean of 43.0."]}, "run_times": {"this_property": ["r²SCAN single point with band energies, 3 runs (4 atoms, 420 k-points): from 19 s (bands at 106 k-points) to 23 s (bands at 320 k-points) on 4 vCPUs (AMD EPYC), summing to 62 s.", "BoltzTraP2, band interpolation and Boltzmann transport, 2 runs (4 atoms, 3 bands): 2 s (288 irreducible k-points) and 3 s (106 irreducible k-points) on 4 vCPUs (AMD EPYC).", "Together these used 4.5 vCPU-minutes."]}}